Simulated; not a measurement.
{"material": "amorphous SiO₂/largely crystalline HfO₂ with an oxide layer of 50% Gd and 50% La", "family": "dipole layers between amorphous silica and largely crystalline hafnia", "design": {"dopant": "La", "codopant": "Gd", "share": 50}, "added_cations_1e14_per_cm2": {"Gd": 3.63, "La": 3.63}, "method": "Learned potentials made this structure. NEP89 quenched the two films, and PET-MAD relaxed them, and then, with every mass set to 25 u, melted the middle of the stack at 5000 K, held it at 3200 K for 4.5 ps, cooled it to 1400 K in 9 ps and then to 100 K, and relaxed it. r²SCAN in VASP at 420 eV (PAW, Γ point, dipole correction) then relaxed it for up to 12 steps, towards 0.12 eV/Å. Atoms tagged 0 stayed where the potentials put them, and those tagged 2 moved as one body. A threshold shift is the vacuum step of a blank, which is the same stack with a layer of HfO₂, less this stack's. The learned potential is poor for open 4f shells, so it melted Y in place of Gd, and only the DFT relaxation tells the two apart. There Gd is trivalent, with its 4f electrons held in the core, so their levels are left out of the gap. Our DFT code has no PAW file of Eu, Gd or Yb with 4f in the core, so VASP calculated these cells. The undoped ones are our DFT code's.", "check_against_measurements": "This method missed its check: for six elements, differences between mean shifts were 0.32 V off, where 0.25 was allowed and predicting no change gives 0.44. That supports a large change's direction, and not its size. The other quantities are unchecked. Measured with Gd alone, in other stacks: about −0.35 V from a cap of unknown dose, though +0.11 V without the gate's silicon overlayer (Caraveo-Frescas et al., Applied Physics Letters, 2012).", "limits": "There is no silicon channel, gate metal or fixed charge, and the layer was put at the interface by hand. The potentials have no explicit long-range electrostatics. PET-MAD's energies favour large dipoles more than r²SCAN's do, so it probably exaggerates differences between layers. The slab's free faces can set its gap. The melt's height is fixed by an assumed volume for each oxide, which the added thickness mostly repeats.", "note": "This is one small glass. Its step scatters from glass to glass by 0.6 to 1.2 V, depending on the layer, so only the mean of many is a prediction. A state's shares are of its weight inside VASP's PAW spheres, and another division would give other shares.", "zero_of_the_shifts": "The blank only adds HfO₂ to HfO₂, which should shift nothing, yet its vacuum step lies 0.26 ± 0.05 V from that of the stack with no layer, for an unknown cause. So the zero of these shifts is unsure by about that much, and those from the blank were mostly more negative than the measured ones.", "threshold_shift_of_all_cells_V": {"mean": -0.617, "standard_error": 0.077, "cells": 128, "mean_from_the_stack_with_no_layer": -0.352}, "r2SCAN": {"vacuum_step_hafnia_less_silica_eV": -0.867, "slab_gap_eV": 4.471, "highest_filled_state_shares": {"O": 0.94, "Si": 0.0, "Hf": 0.05, "Gd": 0.0, "La": 0.0}, "lowest_empty_state_shares": {"O": 0.16, "Si": 0.01, "Hf": 0.64, "Gd": 0.08, "La": 0.1}, "threshold_shift_V": -0.428, "largest_force_left_eV_per_angstrom": 0.181, "dopants": {"Gd": {"effective_coordination_number": 5.41, "oxygen_bond_angstrom": 2.308, "share_of_its_oxygens_on_Si": 0.7, "share_of_its_oxygens_on_Hf": 0.4}, "La": {"effective_coordination_number": 6.01, "oxygen_bond_angstrom": 2.447, "share_of_its_oxygens_on_Si": 0.57, "share_of_its_oxygens_on_Hf": 0.65}}, "Si_O_Si_bridges": 37, "oxygens_on_one_Si": 22, "O_O_bonds": 0}, "structure_from_the_learned_potentials": {"cell_angstrom": [10.5, 10.5, 29.0], "elements": "O O Si O O O O Si O O O Si O O O Si O Si Si O O O O O O O Si O Si Si O O O Si O O Si O Si O Si O O O O Si O O Si O Si O O O O Si O O Si O O Si Si O O Si Si O Si Si O O O O Hf O O O O O O O O O Hf Hf O Hf Hf O O Hf O Hf O O O Hf O Hf Hf O O O O O O Hf Hf O O O Hf Hf O O Hf O Hf O O Hf O O O Hf O O O O Hf Hf O Hf O O O Hf O O O O Hf Hf O O O Gd La La O O La Gd O O O Gd O O O Gd O La", "tags": "10001001100001100100101100100110101011111001100111110011100001001111001122121112221222121112211211212121222122111212121122221221111222112111212111111111111111111111", "positions_angstrom": [[6.402, 9.031, 9.804], [10.329, 9.98, 5.299], [3.38, 1.358, 6.002], [6.757, 5.049, 8.196], [0.69, 9.57, 9.891], [6.169, 8.656, 5.498], [4.841, 9.188, 7.681], [0.154, 9.507, 11.417], [0.901, 2.421, 19.12], [3.032, 5.545, 5.074], [8.821, 7.913, 5.375], [7.364, 7.682, 6.042], [7.902, 3.769, 6.227], [7.955, 6.962, 9.887], [4.974, 3.163, 11.599], [0.332, 0.782, 6.117], [10.494, 8.426, 7.407], [4.204, 1.998, 8.993], [10.331, 9.633, 8.496], [9.469, 2.91, 8.223], [0.128, 2.932, 10.745], [4.723, 3.605, 8.823], [3.622, 5.306, 10.702], [5.204, 0.751, 9.311], [10.488, 4.592, 6.519], [1.016, 7.548, 5.108], [10.02, 3.711, 9.521], [3.54, 8.05, 5.736], [9.413, 3.357, 6.662], [4.425, 6.498, 14.243], [9.62, 8.259, 11.743], [0.295, 0.471, 7.721], [3.231, 1.938, 10.345], [10.304, 8.426, 5.777], [10.258, 1.001, 14.563], [1.853, 0.997, 5.681], [9.187, 0.879, 13.302], [5.371, 5.198, 14.278], [0.393, 8.408, 17.67], [1.065, 6.315, 11.702], [4.006, 1.778, 11.829], [9.912, 2.078, 5.795], [6.963, 6.157, 5.738], [6.249, 5.11, 10.636], [0.779, 4.683, 8.992], [3.625, 4.202, 5.84], [1.872, 6.428, 7.239], [2.896, 2.156, 12.95], [7.682, 8.362, 9.131], [3.856, 8.908, 10.17], [4.855, 4.329, 10.368], [1.355, 8.759, 12.36], [3.558, 1.579, 7.609], [3.666, 2.724, 5.15], [1.735, 7.774, 16.971], [4.977, 9.603, 9.263], [9.693, 8.22, 16.609], [4.324, 0.111, 5.535], [2.386, 6.914, 5.755], [5.187, 4.408, 6.207], [7.48, 7.823, 7.642], [7.462, 5.45, 9.612], [4.714, 9.126, 6.08], [2.556, 3.998, 7.063], [8.675, 2.435, 13.17], [0.272, 7.405, 12.555], [4.697, 0.502, 16.18], [4.928, 0.557, 12.24], [6.7, 4.818, 6.584], [1.29, 4.928, 7.475], [8.748, 4.586, 9.999], [8.823, 9.514, 9.09], [6.452, 5.841, 23.862], [1.201, 8.595, 22.101], [3.691, 7.92, 17.513], [1.193, 5.867, 21.91], [4.797, 9.318, 18.353], [1.344, 4.859, 18.174], [8.277, 4.68, 18.188], [4.705, 8.597, 22.09], [4.704, 0.622, 21.905], [6.452, 0.591, 23.857], [3.044, 7.015, 19.244], [2.949, 5.842, 23.856], [9.954, 9.715, 22.399], [8.2, 1.878, 23.494], [2.893, 4.636, 20.266], [8.2, 7.127, 23.492], [1.286, 0.507, 19.75], [7.823, 7.56, 19.014], [3.114, 0.263, 15.95], [4.701, 1.88, 23.488], [4.7, 3.345, 22.099], [10.057, 3.649, 18.142], [10.323, 6.991, 14.036], [9.951, 8.28, 23.926], [7.232, 7.444, 15.98], [2.776, 3.297, 18.445], [6.449, 8.282, 23.914], [4.652, 5.704, 19.687], [4.701, 7.132, 23.483], [5.349, 6.856, 18.166], [6.449, 3.032, 23.923], [5.469, 9.536, 15.96], [1.197, 3.342, 22.099], [9.948, 5.838, 23.862], [8.207, 8.592, 22.101], [9.505, 3.407, 14.882], [9.946, 4.462, 22.392], [9.948, 3.03, 23.919], [6.385, 1.765, 19.751], [10.026, 4.879, 20.16], [8.907, 6.569, 15.453], [2.948, 4.463, 22.392], [9.931, 10.268, 20.301], [2.955, 8.281, 23.913], [8.034, 0.511, 19.789], [9.955, 0.589, 23.871], [8.204, 5.862, 19.776], [4.567, 4.228, 18.371], [2.949, 3.031, 23.919], [2.954, 9.714, 22.388], [8.207, 0.616, 21.914], [4.702, 5.867, 21.906], [2.886, 9.857, 20.274], [1.2, 1.878, 23.491], [2.956, 0.59, 23.856], [6.478, 4.931, 20.243], [5.35, 1.367, 14.933], [6.478, 9.791, 20.32], [1.307, 6.064, 19.809], [6.451, 4.463, 22.393], [8.198, 3.338, 22.099], [1.198, 7.129, 23.49], [8.837, 1.99, 18.544], [7.762, 10.166, 17.898], [8.199, 5.866, 21.91], [4.774, 0.398, 19.644], [0.624, 10.03, 17.949], [3.187, 1.672, 19.497], [1.197, 0.62, 21.91], [10.015, 5.079, 16.282], [6.458, 9.714, 22.388], [6.726, 8.435, 17.622], [10.067, 0.37, 12.009], [4.846, 7.792, 13.3], [3.957, 6.897, 15.777], [5.889, 9.828, 13.751], [1.845, 5.433, 15.653], [6.572, 3.031, 17.853], [2.984, 6.043, 13.559], [4.993, 1.258, 17.59], [6.398, 3.286, 13.839], [1.937, 1.831, 15.012], [0.202, 7.532, 19.053], [8.226, 4.91, 14.433], [7.972, 2.436, 15.881], [9.288, 0.66, 16.653], [2.755, 3.309, 16.424], [7.971, 10.4, 13.696], [0.091, 2.535, 16.523], [3.223, 7.402, 11.583], [0.888, 3.774, 14.125], [1.711, 4.043, 11.856]]}, "structure_after_r2SCAN": {"cell_angstrom": [10.5, 10.5, 29.0], "elements": "O O Si O O O O Si O O O Si O O O Si O Si Si O O O O O O O Si O Si Si O O O Si O O Si O Si O Si O O O O Si O O Si O Si O O O O Si O O Si O O Si Si O O Si Si O Si Si O O O O Hf O O O O O O O O O Hf Hf O Hf Hf O O Hf O Hf O O O Hf O Hf Hf O O O O O O Hf Hf O O O Hf Hf O O Hf O Hf O O Hf O O O Hf O O O O Hf Hf O Hf O O O Hf O O O O Hf Hf O O O Gd La La O O La Gd O O O Gd O O O Gd O La", "tags": "10001001100001100100101100100110101011111001100111110011100001001111001122121112221222121112211211212121222122111212121122221221111222112111212111111111111111111111", "positions_angstrom": [[6.394, 9.048, 9.796], [10.329, 9.98, 5.299], [3.38, 1.358, 6.002], [6.757, 5.049, 8.196], [0.722, 9.62, 9.851], [6.169, 8.656, 5.498], [4.841, 9.188, 7.681], [0.172, 9.702, 11.368], [0.899, 3.069, 18.831], [3.032, 5.545, 5.074], [8.821, 7.913, 5.375], [7.364, 7.682, 6.042], [7.902, 3.769, 6.227], [7.917, 6.959, 9.904], [4.72, 3.315, 11.592], [0.332, 0.782, 6.117], [10.494, 8.426, 7.407], [4.241, 2.005, 8.963], [10.331, 9.633, 8.496], [9.469, 2.91, 8.223], [0.208, 2.985, 10.743], [4.723, 3.605, 8.823], [3.679, 5.513, 10.483], [5.343, 0.835, 9.207], [10.488, 4.592, 6.519], [1.016, 7.548, 5.108], [10.035, 3.706, 9.522], [3.54, 8.05, 5.736], [9.413, 3.357, 6.662], [4.559, 6.738, 14.108], [9.645, 8.448, 11.731], [0.295, 0.471, 7.721], [3.213, 1.896, 10.242], [10.304, 8.426, 5.777], [10.317, 1.433, 14.304], [1.853, 0.997, 5.681], [9.239, 1.279, 13.077], [5.514, 5.469, 14.347], [0.41, 9.049, 17.29], [1.126, 6.534, 11.61], [3.879, 1.826, 11.766], [9.912, 2.078, 5.795], [6.963, 6.157, 5.738], [6.288, 5.017, 10.659], [0.776, 4.703, 8.986], [3.625, 4.202, 5.84], [1.872, 6.428, 7.239], [2.711, 2.173, 12.819], [7.675, 8.36, 9.134], [3.81, 9.154, 10.084], [4.824, 4.404, 10.302], [1.398, 9.0, 12.296], [3.558, 1.579, 7.609], [3.666, 2.724, 5.15], [1.748, 8.433, 16.574], [5.019, 9.708, 9.218], [9.671, 8.832, 16.273], [4.324, 0.111, 5.535], [2.386, 6.914, 5.755], [5.187, 4.408, 6.207], [7.48, 7.823, 7.642], [7.471, 5.433, 9.619], [4.714, 9.126, 6.08], [2.556, 3.998, 7.063], [8.743, 2.835, 12.884], [0.364, 7.63, 12.476], [4.737, 0.946, 15.943], [4.872, 0.639, 12.081], [6.7, 4.818, 6.584], [1.29, 4.928, 7.475], [8.77, 4.592, 9.99], [8.825, 9.502, 9.087], [6.464, 6.578, 23.507], [1.214, 9.332, 21.746], [3.699, 8.657, 17.068], [1.206, 6.604, 21.555], [4.826, 9.911, 18.118], [1.324, 5.487, 17.855], [8.278, 5.309, 17.865], [4.718, 9.334, 21.735], [4.716, 1.359, 21.55], [6.464, 1.328, 23.502], [3.041, 7.658, 18.787], [2.962, 6.58, 23.501], [9.967, 10.452, 22.044], [8.212, 2.615, 23.139], [2.905, 5.353, 19.936], [8.213, 7.864, 23.137], [1.295, 1.161, 19.409], [7.883, 8.174, 18.693], [3.156, 0.55, 15.919], [4.714, 2.617, 23.133], [4.713, 4.083, 21.744], [10.043, 4.237, 17.826], [10.552, 7.306, 14.008], [9.964, 9.017, 23.571], [7.253, 8.004, 15.618], [2.768, 3.967, 18.208], [6.462, 9.019, 23.558], [4.654, 6.416, 19.31], [4.714, 7.869, 23.128], [5.367, 7.519, 17.794], [6.462, 3.769, 23.568], [5.446, 9.932, 15.755], [1.21, 4.08, 21.744], [9.961, 6.575, 23.507], [8.22, 9.329, 21.746], [9.54, 3.938, 14.569], [9.959, 5.199, 22.037], [9.96, 3.767, 23.564], [6.393, 2.42, 19.422], [10.044, 5.551, 19.828], [8.908, 7.038, 15.212], [2.96, 5.2, 22.037], [9.943, 10.95, 19.955], [2.967, 9.019, 23.558], [8.032, 1.167, 19.452], [9.967, 1.327, 23.516], [8.221, 6.485, 19.454], [4.547, 4.906, 18.048], [2.961, 3.768, 23.564], [2.967, 10.452, 22.033], [8.219, 1.353, 21.559], [4.715, 6.604, 21.551], [2.884, 10.535, 19.938], [1.212, 2.616, 23.136], [2.968, 1.328, 23.5], [6.468, 5.629, 19.896], [5.286, 1.714, 14.605], [6.492, 10.473, 20.004], [1.327, 6.743, 19.449], [6.464, 5.2, 22.038], [8.21, 4.076, 21.744], [1.211, 7.866, 23.135], [8.799, 2.623, 18.205], [7.711, 10.75, 17.62], [8.211, 6.603, 21.555], [4.795, 1.034, 19.299], [0.617, 10.679, 17.58], [3.204, 2.299, 19.115], [1.209, 1.357, 21.555], [9.979, 5.542, 16.027], [6.47, 10.452, 22.033], [6.752, 8.982, 17.318], [10.04, 0.59, 11.822], [5.008, 7.951, 13.08], [3.951, 7.356, 15.513], [5.984, 10.014, 13.564], [1.841, 5.965, 15.413], [6.548, 3.705, 17.549], [3.171, 6.189, 13.376], [5.102, 1.811, 17.26], [6.472, 3.609, 13.572], [1.918, 2.181, 14.95], [0.242, 8.191, 18.682], [8.364, 5.474, 14.026], [7.916, 3.039, 15.509], [9.22, 1.163, 16.33], [2.725, 3.81, 16.222], [8.012, 10.856, 13.577], [0.035, 3.059, 16.236], [3.298, 7.59, 11.459], [0.939, 4.199, 13.897], [1.798, 4.244, 11.719]]}, "run_times": ["melt and quench of 2 cells with the learned potential PET-MAD, 64 runs (164 atoms): 2,233 to 5,214 s each on 4 vCPUs (AMD EPYC, Intel Xeon).", "r²SCAN relaxation in VASP, 128 runs (164 atoms): 1,324 to 6,794 s each on 16 vCPUs (AMD EPYC, Intel Xeon).", "HSE06 single point in VASP, 4 runs (164 atoms): 1,535 to 2,508 s each on 16 vCPUs (AMD EPYC)."]}